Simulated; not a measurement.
{"formula": "AgPdMoO5", "space_group": "C2/c", "property": "Bader charges", "method": {"name": "r²SCAN, with Bader's analysis of the density", "program": "our DFT code", "known_error": "In our tests on over 100 crystals, our DFT code's and VASP's mean charges of an element differed by 0.01 e in the median, and by about 0.3 e at most, in perchlorates, where our DFT code's match a calculation with all the electrons."}, "notes": ["Sites are numbered by element in the order of the structure's list, and are given only where an element's atoms differ by 0.05 e or more.", "A Bader charge is not an oxidation state: in a salt it's usually smaller, and in an alloy it also counts how the atoms share the space.", "Our own script averages the atoms' charges, and gives any maximum of the density on a bond between two like atoms of a non-metal or metalloid to those atoms.", "Electrons between the atoms, as in an electride, count as an atom's unless the density has a maximum there.", "The remaining notes are on the crystal's structure and ground state.", "Without a U, r²SCAN can turn an insulating oxide or halide with moments into a metal.", "r²SCAN can give a metal moments that are too large, or that the real one lacks, and can choose the wrong order."], "caution": "The crystal's structure or ground state is in some doubt; see the notes after the results.", "structure": {"cell": {"a": 7.011, "b": 11.206, "c": 6.754, "beta": 111.61}, "sites": [["Ag", "4e", 0, 0.2791, 0.25], ["Pd", "4a", 0, 0, 0], ["Mo", "4e", 0, 0.623, 0.25], ["O", "4e", 0, 0.0782, 0.25], ["O", "8f", 0.0929, 0.2835, 0.5966], ["O", "8f", 0.1979, 0.4708, 0.9219]], "relaxed_in": "r²SCAN", "starting_structure": "a calculated one from the Alexandria database"}, "values": {"mean_charges_e": {"Ag": 0.88, "Pd": 1.19, "Mo": 2.7, "O": -0.95}, "charges_of_unlike_sites_e": {"O1": -0.78, "O2": -0.99, "O3": -1.0}, "mean_basin_volumes_Å3": {"Ag": 19.6, "Pd": 17.7, "Mo": 11.3, "O": 14.9}}, "ground_state": {"method": "r²SCAN", "program": "our DFT code", "energy_above_hull_meV_per_atom": 111, "magnetic_order": "ferromagnetic", "kind_of_order_is_decided_in_this_method": false}, "notes_on_the_results": {"notes": ["The remaining notes are on the crystal's structure and ground state.", "The magnetic order is undecided, since the lowest states are too close to rank with confidence."]}, "run_times": {"this_property": ["Our DFT code, r²SCAN single point with Bader charges (16 atoms, 8×8×8 k-mesh, spin-polarised): 72 s on 16 vCPUs (AMD EPYC)."]}}